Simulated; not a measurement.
{"formula": "BaWO4", "space_group": "I4_1/a", "property": "the optical frequencies, with the atoms that move in each", "method": {"name": "lattice dynamics at Γ, starting from the crystal as relaxed in r²SCAN+rVV10", "program": "our DFT code", "run_in": "r²SCAN+rVV10", "as_run": ["Our DFT code calculated the vibrations at Γ from displacements in r²SCAN+rVV10, for the relaxed crystal."], "in_general": "The harmonic frequencies at the zone centre of the primitive cell are calculated in the ground state's own method and magnetic order, for a metal or an insulator. They leave out the longitudinal shift, anharmonicity and the rest of the zone, so they can't show that a crystal is stable. Against 15 or more crystals' measurements, r²SCAN's and HSE06's highest frequency was typically 2 or 3% off, more if soft. Our DFT code gives the force constants, or VASP the forces on displaced atoms, from which our own scripts take them. The scripts impose the crystal's symmetry and the acoustic sum rule, and find the modes."}, "notes": ["Our DFT code calculated the vibrations at Γ from displacements in r²SCAN+rVV10, for the relaxed crystal."], "values": {"lowest_optical_vibration_at_Γ_in_cm⁻¹": 61, "highest_vibration_at_Γ_without_the_longitudinal_shift_in_cm⁻¹": 940}, "structure": {"origin_choice": 2, "cell": {"a": 5.613, "c": 12.58}, "sites": [["Ba", "4a", 0, 0.25, 0.125], ["W", "4b", 0, 0.25, 0.625], ["O", "16f", 0.1277, 0.0197, 0.7043]], "relaxed_in": "r²SCAN+rVV10", "starting_structure": "a calculated one from the Materials Project"}, "notes_on_the_results": {"notes": ["Optical vibrations at Γ in cm⁻¹, each with the element that has the largest share of its kinetic energy: 61 (73% W), 78 (×2, 41% W), 102 (×2, 60% O), 106 (×2, 55% Ba), 122 (63% Ba), 138 (87% Ba), 140 (×2, 46% O), 161 (100% O), 202 (×2, 87% O), 207 (100% O), 266 (90% O), 304 (×2, 89% O), 333 (99% O), 334 (100% O), 348 (96% O), 355 (×2, 93% O), 382 (98% O), 390 (100% O), 803 (×2, 88% O), 809 (89% O), 814 (×2, 88% O), 835 (87% O), 940 (100% O), 940 (100% O). In a polar crystal these are the transverse frequencies.", "Each element's frequency in cm⁻¹, if one of its atoms moved in every primitive cell, all in step, with the other atoms held, as a root mean square over sites and directions: Ba 108, W 307 and O 522. The root mean square of all the frequencies at Γ, with the three acoustic ones as zero, is 446 cm⁻¹."]}, "run_times": {"this_calculation": ["Our DFT code, r²SCAN+rVV10 finite-difference Γ-point phonons with their ground state (12 atoms, 4×4×4 k-mesh): 3.3 min on 16 vCPUs (Intel Xeon)."]}}